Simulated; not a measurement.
{"material": "amorphous SiO₂/largely crystalline HfO₂ with an oxide layer of Ra", "family": "dipole layers between amorphous silica and largely crystalline hafnia", "design": {"dopant": "Ra", "codopant": null, "share": 50}, "added_cations_1e14_per_cm2": {"Ra": 7.26}, "method": "Learned potentials made this structure. NEP89 quenched the two films, and PET-MAD relaxed them, and then, with every mass set to 25 u, melted the middle of the stack at 5000 K, held it at 3200 K for 4.5 ps, cooled it to 1400 K in 9 ps and then to 100 K, and relaxed it. r²SCAN at 500 eV (PAW, Γ point, dipole correction) then relaxed it for up to 12 steps, towards 0.12 eV/Å. Atoms tagged 0 stayed where the potentials put them, and those tagged 2 moved as one body. The undoped stacks' and crystalline oxides' values were calculated beforehand in the DFT code, with the same PAW files. A threshold shift is the vacuum step of a blank, which is the same stack with a layer of HfO₂, less this stack's.", "check_against_measurements": "This method missed its check: for six elements, differences between mean shifts were 0.32 V off, where 0.25 was allowed and predicting no change gives 0.44. That supports a large change's direction, and not its size. The other quantities are unchecked. No measured shift was compared for Ra.", "limits": "There is no silicon channel, gate metal or fixed charge, and the layer was put at the interface by hand. The potentials have no explicit long-range electrostatics. PET-MAD's energies favour large dipoles more than r²SCAN's do, so it probably exaggerates differences between layers. The slab's free faces can set its gap. The melt's height is fixed by an assumed volume for each oxide, which the added thickness mostly repeats.", "note": "This is one small glass. Its step scatters from glass to glass by 0.6 to 1.2 V, depending on the layer, so only the mean of many is a prediction. A state's shares are as the DFT code divides it among the atoms, and another division would give other shares.", "zero_of_the_shifts": "The blank only adds HfO₂ to HfO₂, which should shift nothing, yet its vacuum step lies 0.26 ± 0.05 V from that of the stack with no layer, for an unknown cause. So the zero of these shifts is unsure by about that much, and those from the blank were mostly more negative than the measured ones.", "threshold_shift_of_all_cells_V": {"mean": -1.057, "standard_error": 0.083, "cells": 127, "mean_from_the_stack_with_no_layer": -0.793}, "r2SCAN": {"vacuum_step_hafnia_less_silica_eV": 0.212, "slab_gap_eV": 3.282, "highest_filled_state_shares": {"O": 0.94, "Si": 0.02, "Hf": 0.01, "Ra": 0.04}, "lowest_empty_state_shares": {"O": 0.66, "Si": 0.27, "Hf": 0.0, "Ra": 0.06}, "threshold_shift_V": -1.805, "largest_force_left_eV_per_angstrom": 0.086, "dopants": {"Ra": {"effective_coordination_number": 6.0, "oxygen_bond_angstrom": 2.785, "share_of_its_oxygens_on_Si": 0.47, "share_of_its_oxygens_on_Hf": 0.55}}, "Si_O_Si_bridges": 45, "oxygens_on_one_Si": 7, "O_O_bonds": 0}, "structure_from_the_learned_potentials": {"cell_angstrom": [10.5, 10.5, 30.0], "elements": "O O O Si O O Si O O Si Si Si O O Si Si O Si O Si O Si Si Si O O Si O Si O O O Si Si O O Si O O Si O O Si O O O O O O O O O O Si O Si Si O O Si O O O O O O O O Si O O O O O O O Hf Hf Hf Hf Hf Hf O Hf O Hf O O O O Hf O Hf O O O Hf O O Hf O O O O O O Hf Hf O O O O Hf Hf O O O O O O O O O O Hf O O O O O Hf Hf Hf Hf O Hf O Hf O O O O O Hf Ra O Ra O O O Ra Ra O Ra Ra Ra O O Ra O", "tags": "1001000010000011101111011111001000101000010000101111001100011000011101012112222121111112122211222211221111112121212121112122212122112222121212211111111111111111", "positions_angstrom": [[2.354, 8.943, 12.908], [1.394, 6.51, 7.547], [8.62, 4.161, 5.289], [0.851, 5.95, 10.814], [8.257, 10.079, 8.829], [5.277, 7.773, 5.761], [3.845, 8.242, 6.329], [9.301, 0.424, 6.728], [6.587, 0.158, 10.945], [4.896, 7.31, 9.04], [1.675, 0.043, 8.915], [8.517, 4.153, 8.417], [9.757, 8.275, 7.461], [2.667, 0.768, 7.878], [8.064, 10.218, 10.431], [7.182, 1.944, 11.288], [7.149, 3.913, 14.601], [6.628, 7.547, 6.615], [4.142, 5.811, 9.189], [5.587, 6.429, 11.765], [3.926, 2.994, 10.008], [6.427, 2.466, 14.406], [4.367, 3.67, 6.332], [9.49, 9.143, 12.734], [8.801, 8.996, 11.222], [8.115, 3.41, 11.643], [8.333, 4.95, 11.257], [1.746, 6.688, 11.903], [2.022, 5.938, 6.164], [6.277, 7.185, 8.182], [2.337, 1.13, 12.877], [3.202, 4.806, 6.198], [3.911, 0.792, 6.867], [8.727, 9.536, 7.379], [6.428, 2.448, 9.855], [3.847, 7.892, 7.933], [1.542, 7.523, 13.279], [3.892, 2.138, 5.909], [4.679, 3.568, 7.921], [0.535, 7.675, 8.267], [0.061, 2.708, 6.458], [6.473, 1.929, 12.785], [7.195, 4.681, 5.96], [7.486, 8.92, 6.547], [1.434, 8.998, 8.511], [0.747, 5.16, 5.447], [9.992, 5.241, 11.507], [3.81, 9.864, 6.087], [0.251, 6.964, 9.71], [8.676, 1.175, 10.947], [4.836, 2.645, 14.798], [1.997, 0.014, 10.531], [7.202, 4.192, 7.498], [10.064, 4.243, 6.109], [7.096, 1.375, 15.387], [3.688, 4.63, 10.221], [5.148, 2.332, 8.85], [7.341, 6.294, 5.898], [0.371, 0.977, 8.714], [1.789, 10.306, 12.2], [5.307, 7.612, 10.58], [2.702, 7.331, 5.575], [9.688, 4.899, 7.56], [8.979, 2.593, 8.534], [5.714, 4.137, 5.482], [4.588, 5.114, 11.533], [1.972, 4.775, 10.358], [8.244, 5.07, 9.664], [9.943, 1.676, 7.582], [2.059, 6.674, 14.513], [5.21, 1.019, 7.863], [5.292, 7.102, 13.155], [10.068, 0.999, 24.711], [4.944, 6.983, 20.09], [10.34, 8.236, 19.155], [1.319, 3.392, 22.695], [3.071, 4.81, 23.176], [1.318, 2.147, 24.282], [8.324, 7.392, 24.286], [1.414, 5.91, 16.436], [6.571, 4.811, 23.175], [8.216, 3.408, 20.474], [4.826, 4.646, 18.916], [8.319, 8.748, 20.524], [9.944, 5.844, 17.338], [1.606, 9.238, 17.5], [6.618, 4.727, 21.036], [8.33, 8.641, 22.703], [3.067, 9.792, 21.125], [1.32, 5.92, 22.895], [10.071, 10.056, 23.189], [1.322, 8.641, 22.702], [10.273, 6.096, 19.327], [1.44, 6.724, 20.437], [10.074, 8.688, 24.665], [3.07, 8.69, 24.659], [8.32, 2.145, 24.281], [3.068, 3.442, 24.651], [1.178, 4.108, 15.648], [4.657, 8.216, 17.173], [10.069, 3.441, 24.656], [4.819, 0.671, 22.892], [8.145, 9.858, 18.841], [9.457, 2.133, 19.355], [6.566, 9.584, 21.054], [8.191, 6.907, 19.829], [3.139, 6.011, 19.367], [6.51, 5.823, 19.139], [4.822, 5.924, 22.887], [2.837, 8.232, 19.008], [6.568, 3.441, 24.646], [3.225, 4.644, 20.965], [3.068, 10.058, 23.185], [1.366, 8.747, 20.562], [3.075, 6.247, 24.704], [7.828, 4.342, 18.708], [8.322, 0.668, 22.896], [9.893, 4.698, 20.803], [6.17, 6.742, 17.426], [1.538, 5.076, 18.486], [3.07, 1.001, 24.707], [1.353, 10.418, 19.249], [1.318, 0.669, 22.898], [4.817, 3.398, 22.692], [6.569, 10.059, 23.184], [6.638, 2.202, 20.346], [6.572, 6.248, 24.703], [5.32, 9.372, 18.633], [8.326, 3.392, 22.694], [8.322, 5.921, 22.892], [4.742, 8.902, 20.484], [4.93, 3.358, 20.547], [4.818, 2.147, 24.276], [4.823, 7.394, 24.282], [10.07, 6.246, 24.708], [10.071, 4.807, 23.18], [3.237, 9.71, 16.554], [1.322, 7.393, 24.287], [0.051, 0.082, 17.053], [6.573, 8.69, 24.656], [3.984, 2.023, 19.534], [4.821, 8.646, 22.7], [6.567, 1.001, 24.705], [9.886, 0.284, 18.907], [5.635, 9.715, 13.403], [8.365, 9.409, 13.802], [0.436, 2.542, 11.371], [7.188, 5.955, 11.792], [5.783, 8.749, 15.735], [0.768, 7.867, 16.455], [9.1, 3.556, 16.322], [5.024, 5.401, 15.082], [10.428, 7.886, 13.256], [2.525, 1.792, 15.387], [5.999, 1.219, 17.92], [1.582, 2.582, 20.199], [3.336, 6.487, 17.146], [0.156, 10.31, 12.448], [8.494, 8.369, 16.293], [10.009, 9.887, 21.023]]}, "structure_after_r2SCAN": {"cell_angstrom": [10.5, 10.5, 30.0], "elements": "O O O Si O O Si O O Si Si Si O O Si Si O Si O Si O Si Si Si O O Si O Si O O O Si Si O O Si O O Si O O Si O O O O O O O O O O Si O Si Si O O Si O O O O O O O O Si O O O O O O O Hf Hf Hf Hf Hf Hf O Hf O Hf O O O O Hf O Hf O O O Hf O O Hf O O O O O O Hf Hf O O O O Hf Hf O O O O O O O O O O Hf O O O O O Hf Hf Hf Hf O Hf O Hf O O O O O Hf Ra O Ra O O O Ra Ra O Ra Ra Ra O O Ra O", "tags": "1001000010000011101111011111001000101000010000101111001100011000011101012112222121111112122211222211221111112121212121112122212122112222121212211111111111111111", "positions_angstrom": [[2.337, 9.057, 12.823], [1.394, 6.51, 7.547], [8.62, 4.161, 5.289], [0.853, 5.969, 10.809], [8.257, 10.079, 8.829], [5.277, 7.773, 5.761], [3.845, 8.242, 6.329], [9.301, 0.424, 6.728], [6.52, 0.211, 10.848], [4.896, 7.31, 9.04], [1.675, 0.043, 8.915], [8.517, 4.153, 8.417], [9.757, 8.275, 7.461], [2.667, 0.768, 7.878], [8.008, 10.246, 10.42], [7.158, 2.011, 11.242], [6.905, 4.247, 14.325], [6.628, 7.547, 6.615], [4.156, 5.803, 9.169], [5.588, 6.494, 11.79], [3.958, 3.016, 10.015], [6.348, 2.729, 14.259], [4.367, 3.67, 6.332], [9.452, 9.234, 12.641], [8.781, 9.014, 11.134], [8.136, 3.45, 11.588], [8.331, 5.004, 11.244], [1.76, 6.797, 11.812], [2.022, 5.938, 6.164], [6.277, 7.185, 8.182], [2.264, 1.257, 12.797], [3.202, 4.806, 6.198], [3.911, 0.792, 6.867], [8.727, 9.536, 7.379], [6.462, 2.508, 9.78], [3.847, 7.892, 7.933], [1.503, 7.655, 13.174], [3.892, 2.138, 5.909], [4.679, 3.568, 7.921], [0.535, 7.675, 8.267], [0.061, 2.708, 6.458], [6.351, 2.072, 12.665], [7.195, 4.681, 5.96], [7.486, 8.92, 6.547], [1.434, 8.998, 8.511], [0.747, 5.16, 5.447], [9.997, 5.274, 11.51], [3.81, 9.864, 6.087], [0.226, 6.94, 9.676], [8.622, 1.196, 10.937], [4.781, 2.71, 14.773], [2.038, 0.067, 10.494], [7.202, 4.192, 7.498], [10.064, 4.243, 6.109], [7.224, 1.792, 15.232], [3.701, 4.655, 10.244], [5.148, 2.332, 8.85], [7.341, 6.294, 5.898], [0.371, 0.977, 8.714], [1.745, 10.41, 12.154], [5.274, 7.646, 10.569], [2.702, 7.331, 5.575], [9.688, 4.899, 7.56], [8.979, 2.593, 8.534], [5.714, 4.137, 5.482], [4.573, 5.182, 11.55], [1.978, 4.786, 10.369], [8.277, 5.097, 9.641], [9.943, 1.676, 7.582], [2.042, 6.828, 14.401], [5.21, 1.019, 7.863], [5.311, 7.202, 13.161], [9.736, 1.45, 24.438], [4.646, 7.462, 19.827], [10.092, 8.707, 18.77], [0.986, 3.843, 22.422], [2.739, 5.26, 22.903], [0.986, 2.598, 24.01], [7.992, 7.842, 24.013], [1.139, 6.248, 16.287], [6.238, 5.261, 22.902], [7.881, 3.845, 20.156], [4.53, 5.112, 18.648], [7.954, 9.232, 20.247], [9.662, 6.249, 17.118], [1.241, 9.581, 17.23], [6.308, 5.188, 20.765], [7.998, 9.092, 22.43], [2.731, 10.257, 20.869], [0.988, 6.371, 22.623], [9.739, 10.506, 22.916], [0.99, 9.092, 22.43], [9.954, 6.558, 19.081], [1.086, 7.218, 20.212], [9.742, 9.139, 24.392], [2.738, 9.14, 24.386], [7.988, 2.595, 24.008], [2.736, 3.893, 24.378], [0.974, 4.431, 15.536], [4.369, 8.688, 16.951], [9.737, 3.891, 24.383], [4.487, 1.122, 22.619], [7.827, 10.288, 18.551], [9.11, 2.565, 18.997], [6.227, 10.053, 20.797], [7.903, 7.382, 19.567], [2.828, 6.477, 19.142], [6.201, 6.281, 18.882], [4.49, 6.375, 22.615], [2.517, 8.678, 18.783], [6.235, 3.892, 24.374], [2.922, 5.102, 20.724], [2.736, 10.509, 22.912], [1.041, 9.235, 20.286], [2.743, 6.698, 24.431], [7.493, 4.795, 18.421], [7.99, 1.118, 22.624], [9.555, 5.138, 20.545], [5.874, 7.196, 17.164], [1.226, 5.513, 18.321], [2.737, 1.452, 24.434], [1.026, 10.89, 18.975], [0.985, 1.12, 22.625], [4.485, 3.848, 22.419], [6.237, 10.509, 22.911], [6.311, 2.657, 20.064], [6.239, 6.698, 24.43], [4.94, 9.874, 18.405], [7.993, 3.843, 22.422], [7.99, 6.371, 22.619], [4.4, 9.373, 20.219], [4.603, 3.794, 20.249], [4.486, 2.598, 24.004], [4.491, 7.844, 24.009], [9.738, 6.696, 24.435], [9.739, 5.258, 22.907], [2.876, 10.065, 16.296], [0.989, 7.843, 24.014], [-0.234, 0.489, 16.734], [6.24, 9.14, 24.383], [3.634, 2.509, 19.236], [4.489, 9.097, 22.427], [6.235, 1.452, 24.432], [9.579, 0.705, 18.579], [5.359, 9.938, 13.217], [8.301, 9.573, 13.642], [0.342, 2.559, 11.3], [7.178, 6.022, 11.71], [5.551, 9.425, 15.673], [0.52, 8.213, 16.092], [8.873, 3.823, 16.165], [4.668, 5.542, 15.082], [10.392, 7.972, 13.117], [2.325, 2.1, 15.305], [5.755, 1.618, 17.554], [1.21, 3.101, 19.928], [3.041, 6.888, 17.005], [0.118, 10.394, 12.321], [8.202, 8.675, 16.124], [9.658, 10.308, 20.737]]}, "run_times": ["melt and quench of 2 cells with the learned potential PET-MAD, 64 runs (160 atoms): 1,939 to 7,159 s each on 4 vCPUs (AMD EPYC, Intel Xeon).", "r²SCAN relaxation, 127 runs (160 atoms): 325 to 2,593 s each on 16 vCPUs (AMD EPYC, Intel Xeon).", "HSE06 single point, 4 runs (160 atoms): 514 to 801 s each on 16 vCPUs (AMD EPYC, Intel Xeon)."]}